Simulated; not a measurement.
{"material": "amorphous SiO₂/largely crystalline HfO₂ with an oxide layer of 75% Dy and 25% Ge", "family": "dipole layers between amorphous silica and largely crystalline hafnia", "design": {"dopant": "Ge", "codopant": "Dy", "share": 75}, "added_cations_1e14_per_cm2": {"Dy": 5.44, "Ge": 1.81}, "method": "Learned potentials made this structure. NEP89 quenched the two films, and PET-MAD relaxed them, and then, with every mass set to 25 u, melted the middle of the stack at 5000 K, held it at 3200 K for 4.5 ps, cooled it to 1400 K in 9 ps and then to 100 K, and relaxed it. r²SCAN in our DFT code at 500 eV (PAW, Γ point, dipole correction) then relaxed it for up to 12 steps, towards 0.12 eV/Å. Atoms tagged 0 stayed where the potentials put them, and those tagged 2 moved as one body. The undoped stacks' and crystalline oxides' values were calculated beforehand in our DFT code, with the same PAW files. A threshold shift is the vacuum step of a blank, which is the same stack with a layer of HfO₂, less this stack's. The learned potential is poor for open 4f shells, so it melted Y in place of Dy, and only the DFT relaxation tells the two apart. There Dy is trivalent, with its 4f electrons held in the core, so their levels are left out of the gap.", "check_against_measurements": "This method missed its check: for six elements, differences between mean shifts were 0.32 V off, where 0.25 was allowed and predicting no change gives 0.44. That supports a large change's direction, and not its size. The other quantities are unchecked. Measured with Dy alone, in other stacks: about −0.25 V from a 1 nm cap, of which an unknown share reached the interface (Van Elshocht et al., Journal of Vacuum Science and Technology B 27, 209, 2009). No measured shift was compared for Ge.", "limits": "There is no silicon channel, gate metal or fixed charge, and the layer was put at the interface by hand. The potentials have no explicit long-range electrostatics. PET-MAD's energies favour large dipoles more than r²SCAN's do, so it probably exaggerates differences between layers. The slab's free faces can set its gap. The melt's height is fixed by an assumed volume for each oxide, which the added thickness mostly repeats.", "note": "This is one small glass. Its step scatters from glass to glass by 0.6 to 1.2 V, depending on the layer, so only the mean of many is a prediction. A state's shares are as our DFT code divides it among the atoms, and another division would give other shares.", "caution": "Some of these results are doubtful; see the notes after them.", "zero_of_the_shifts": "The blank only adds HfO₂ to HfO₂, which should shift nothing, yet its vacuum step lies 0.26 ± 0.05 V from that of the stack with no layer, for an unknown cause. So the zero of these shifts is unsure by about that much, and those from the blank were mostly more negative than the measured ones.", "threshold_shift_of_all_cells_V": {"mean": -0.312, "standard_error": 0.073, "cells": 125, "mean_from_the_stack_with_no_layer": -0.043}, "r2SCAN": {"vacuum_step_hafnia_less_silica_eV": -0.377, "slab_gap_eV": 3.968, "highest_filled_state_shares": {"Si": 0.0, "O": 0.95, "Hf": 0.05, "Ge": 0.0, "Dy": 0.0}, "lowest_empty_state_shares": {"Si": 0.09, "O": 0.62, "Hf": 0.02, "Ge": 0.18, "Dy": 0.09}, "threshold_shift_V": -1.489, "largest_force_left_eV_per_angstrom": 0.12, "dopants": {"Dy": {"effective_coordination_number": 5.3, "oxygen_bond_angstrom": 2.263, "share_of_its_oxygens_on_Si": 0.58, "share_of_its_oxygens_on_Hf": 0.52}, "Ge": {"effective_coordination_number": 4.43, "oxygen_bond_angstrom": 1.793, "share_of_its_oxygens_on_Si": 0.75, "share_of_its_oxygens_on_Hf": 0.12}}, "Si_O_Si_bridges": 39, "oxygens_on_one_Si": 19, "O_O_bonds": 0}, "structure_from_the_learned_potentials": {"cell_angstrom": [10.5, 10.5, 29.0], "elements": "Si O O O O Si O Si O O O O O O O O Si O O O O Si Si O Si Si Si Si O O O O O O O O O Si O O O Si Si O O O Si O Si Si Si Si O O Si O O O O O O O Si Si O O Si Si O Si O O O O O O O Hf O O O O O O Hf Hf Hf Hf Hf Hf Hf O O Hf Hf Hf Hf Hf Hf Hf Hf Hf Hf O O O O O Hf O O O Hf O O Hf O O O O O O O O O O O O O Hf O O Hf O O O O O Hf O O O O O Ge O O O O Dy Dy Dy O O Dy O Dy O O Dy O O Ge O O", "tags": "000001100110010111111111100010001000000110111110011101001001010011111110221112121112121112222121111112212212211121221112221222122211222211122112111111111111111111111", "positions_angstrom": [[9.438, 1.567, 7.299], [3.667, 6.087, 7.458], [10.252, 8.343, 5.678], [7.912, 2.169, 7.452], [0.241, 3.894, 8.58], [8.153, 7.282, 15.278], [1.293, 3.856, 14.657], [0.986, 3.529, 7.206], [6.335, 0.138, 7.213], [2.716, 10.353, 12.1], [4.02, 6.928, 15.064], [3.45, 8.221, 8.981], [4.907, 9.695, 5.321], [10.298, 8.748, 13.128], [9.073, 8.654, 8.178], [1.386, 1.774, 10.797], [2.739, 1.404, 11.617], [3.879, 3.401, 14.927], [1.566, 5.891, 9.723], [10.137, 5.006, 11.151], [9.588, 6.399, 15.022], [6.41, 6.545, 10.706], [2.667, 3.681, 13.892], [9.592, 7.986, 10.828], [0.097, 5.21, 9.603], [6.342, 1.71, 7.568], [2.511, 9.424, 8.391], [1.383, 8.343, 5.882], [5.033, 9.45, 13.277], [2.467, 2.821, 7.329], [5.47, 8.047, 7.262], [5.261, 2.635, 6.752], [5.805, 4.605, 13.57], [9.355, 0.16, 6.518], [1.267, 4.969, 6.532], [10.402, 2.577, 6.443], [9.43, 6.233, 8.918], [3.481, 10.419, 5.733], [10.253, 1.352, 8.693], [1.606, 10.123, 9.508], [5.156, 6.415, 9.579], [2.72, 5.62, 6.212], [3.436, 9.301, 13.09], [7.071, 5.174, 11.318], [5.944, 2.039, 9.107], [4.285, 3.985, 10.29], [7.958, 2.5, 14.855], [7.583, 8.795, 5.933], [6.082, 9.27, 6.398], [5.12, 2.619, 10.374], [2.962, 6.652, 13.927], [8.891, 7.626, 9.389], [2.229, 6.995, 5.448], [9.808, 0.209, 10.966], [9.071, 9.065, 6.589], [2.196, 9.582, 5.163], [7.734, 6.587, 16.732], [1.453, 8.596, 7.488], [3.56, 4.339, 5.545], [5.72, 7.306, 11.942], [3.37, 10.364, 7.373], [8.037, 3.359, 13.399], [4.518, 7.212, 8.27], [3.714, 2.834, 6.232], [6.362, 2.68, 15.317], [7.339, 7.495, 9.812], [5.389, 3.991, 15.028], [6.817, 3.966, 12.455], [3.109, 7.719, 12.622], [0.484, 0.724, 9.969], [4.07, 1.435, 10.724], [3.457, 1.497, 5.302], [0.204, 9.862, 21.811], [3.708, 2.088, 22.019], [1.379, 6.725, 14.238], [0.19, 1.03, 18.129], [2.078, 0.667, 19.848], [7.207, 0.615, 23.399], [5.402, 3.541, 20.236], [7.203, 9.861, 21.812], [7.571, 0.882, 17.704], [5.613, 5.865, 19.156], [1.852, 3.424, 20.164], [5.455, 7.022, 23.83], [7.07, 4.653, 19.734], [3.706, 0.614, 23.398], [8.991, 2.221, 18.431], [7.136, 10.048, 19.646], [1.914, 7.419, 18.43], [1.955, 8.453, 22.295], [8.956, 3.206, 22.315], [8.954, 4.58, 23.784], [1.957, 1.765, 23.835], [8.903, 7.533, 18.333], [5.456, 8.452, 22.295], [0.173, 10.136, 19.684], [1.91, 2.159, 18.532], [3.549, 9.815, 16.372], [7.347, 10.091, 16.176], [3.734, 4.821, 19.575], [3.856, 9.928, 19.726], [7.205, 5.872, 23.409], [3.705, 5.872, 23.409], [5.509, 8.82, 20.262], [8.955, 7.021, 23.83], [5.454, 9.826, 23.762], [8.776, 5.934, 19.554], [1.953, 4.58, 23.784], [5.456, 3.204, 22.316], [1.878, 5.935, 19.952], [3.346, 6.096, 17.956], [2.006, 8.462, 16.677], [0.205, 5.871, 23.408], [8.129, 0.888, 14.835], [3.703, 4.612, 21.83], [0.206, 0.615, 23.398], [8.88, 0.731, 19.879], [3.035, 5.157, 13.099], [7.87, 7.088, 13.566], [0.204, 4.613, 21.828], [5.455, 4.58, 23.783], [7.206, 4.614, 21.829], [2.018, 8.668, 20.077], [0.206, 2.09, 22.019], [8.958, 9.825, 23.763], [1.954, 7.021, 23.828], [3.066, 0.924, 17.316], [3.706, 7.336, 22.013], [0.204, 7.335, 22.011], [8.956, 8.451, 22.295], [0.258, 3.558, 18.083], [9.06, 3.422, 20.145], [1.957, 3.204, 22.315], [8.956, 1.764, 23.837], [7.205, 7.335, 22.012], [7.207, 2.09, 22.02], [8.938, 8.698, 15.834], [7.274, 8.83, 18.004], [0.186, 4.876, 19.694], [5.458, 1.764, 23.837], [1.956, 9.827, 23.763], [0.22, 6.227, 17.879], [8.834, 8.668, 20.132], [3.701, 9.86, 21.81], [9.246, 9.386, 11.92], [5.385, 0.703, 19.316], [6.615, 8.292, 15.106], [3.6, 3.322, 18.232], [4.013, 8.76, 18.062], [5.279, 6.785, 17.093], [5.457, 2.167, 17.647], [10.479, 4.696, 16.114], [6.19, 2.749, 11.617], [7.569, 9.522, 12.359], [3.284, 5.739, 10.846], [2.759, 2.511, 12.792], [9.99, 6.434, 12.751], [0.045, 8.719, 18.286], [7.272, 3.377, 18.237], [0.55, 8.541, 15.174], [5.417, 0.068, 16.228], [2.667, 9.6, 14.501], [6.481, 8.359, 13.218], [5.531, 4.819, 16.35], [8.968, 3.115, 15.962]]}, "structure_after_r2SCAN": {"cell_angstrom": [10.5, 10.5, 29.0], "elements": "Si O O O O Si O Si O O O O O O O O Si O O O O Si Si O Si Si Si Si O O O O O O O O O Si O O O Si Si O O O Si O Si Si Si Si O O Si O O O O O O O Si Si O O Si Si O Si O O O O O O O Hf O O O O O O Hf Hf Hf Hf Hf Hf Hf O O Hf Hf Hf Hf Hf Hf Hf Hf Hf Hf O O O O O Hf O O O Hf O O Hf O O O O O O O O O O O O O Hf O O Hf O O O O O Hf O O O O O Ge O O O O Dy Dy Dy O O Dy O Dy O O Dy O O Ge O O", "tags": "000001100110010111111111100010001000000110111110011101001001010011111110221112121112121112222121111112212212211121221112221222122211222211122112111111111111111111111", "positions_angstrom": [[9.438, 1.567, 7.299], [3.667, 6.087, 7.458], [10.252, 8.343, 5.678], [7.912, 2.169, 7.452], [0.241, 3.894, 8.58], [7.994, 7.369, 15.106], [1.35, 3.784, 14.687], [0.986, 3.529, 7.206], [6.335, 0.138, 7.213], [2.592, 10.329, 11.922], [3.934, 6.981, 14.887], [3.45, 8.221, 8.981], [4.907, 9.695, 5.321], [10.202, 8.797, 13.097], [9.073, 8.654, 8.178], [1.412, 1.832, 10.689], [2.719, 1.4, 11.548], [3.965, 3.374, 14.763], [1.584, 5.887, 9.66], [10.168, 5.032, 11.134], [9.438, 6.49, 14.892], [6.395, 6.545, 10.622], [2.671, 3.643, 13.837], [9.538, 8.023, 10.808], [0.11, 5.216, 9.588], [6.342, 1.71, 7.568], [2.511, 9.424, 8.391], [1.383, 8.343, 5.882], [4.875, 9.442, 13.055], [2.467, 2.821, 7.329], [5.47, 8.047, 7.262], [5.261, 2.635, 6.752], [5.823, 4.7, 13.396], [9.355, 0.16, 6.518], [1.267, 4.969, 6.532], [10.402, 2.577, 6.443], [9.43, 6.233, 8.918], [3.481, 10.419, 5.733], [10.253, 1.352, 8.693], [1.582, 10.119, 9.479], [5.164, 6.357, 9.505], [2.72, 5.62, 6.212], [3.278, 9.276, 12.929], [7.131, 5.207, 11.19], [5.942, 2.026, 9.1], [4.313, 3.98, 10.326], [7.997, 2.599, 14.7], [7.583, 8.795, 5.933], [6.082, 9.27, 6.398], [5.147, 2.611, 10.382], [2.829, 6.636, 13.832], [8.872, 7.622, 9.372], [2.229, 6.995, 5.448], [9.823, 0.255, 10.981], [9.071, 9.065, 6.589], [2.196, 9.582, 5.163], [7.564, 6.7, 16.557], [1.453, 8.596, 7.488], [3.56, 4.339, 5.545], [5.61, 7.273, 11.818], [3.37, 10.364, 7.373], [8.123, 3.506, 13.282], [4.518, 7.212, 8.27], [3.714, 2.834, 6.232], [6.42, 2.829, 15.151], [7.307, 7.521, 9.743], [5.414, 4.102, 14.857], [6.872, 4.028, 12.339], [2.92, 7.681, 12.499], [0.489, 0.734, 9.959], [4.103, 1.43, 10.743], [3.457, 1.497, 5.302], [0.079, 10.068, 21.518], [3.584, 2.295, 21.726], [1.253, 6.669, 14.209], [0.088, 1.213, 17.844], [1.942, 0.879, 19.621], [7.082, 0.822, 23.107], [5.283, 3.725, 19.936], [7.078, 10.068, 21.52], [7.456, 1.053, 17.428], [5.499, 6.061, 18.919], [1.755, 3.626, 19.886], [5.33, 7.229, 23.538], [6.96, 4.845, 19.449], [3.582, 0.821, 23.105], [8.881, 2.415, 18.139], [7.006, 10.26, 19.375], [1.802, 7.554, 18.218], [1.83, 8.66, 22.002], [8.831, 3.413, 22.022], [8.829, 4.787, 23.491], [1.832, 1.972, 23.542], [8.777, 7.736, 18.063], [5.331, 8.659, 22.002], [0.05, 10.321, 19.381], [1.799, 2.335, 18.282], [3.484, 9.961, 16.132], [7.222, 10.242, 15.949], [3.616, 4.971, 19.319], [3.74, 10.144, 19.424], [7.08, 6.079, 23.117], [3.58, 6.079, 23.116], [5.384, 9.04, 19.98], [8.83, 7.228, 23.537], [5.329, 10.033, 23.469], [8.664, 6.129, 19.272], [1.828, 4.787, 23.491], [5.332, 3.411, 22.023], [1.748, 6.127, 19.731], [3.237, 6.252, 17.73], [2.01, 8.555, 16.477], [0.08, 6.078, 23.115], [8.133, 0.992, 14.616], [3.579, 4.819, 21.537], [0.082, 0.822, 23.105], [8.77, 0.926, 19.586], [2.954, 5.131, 13.034], [7.754, 7.158, 13.402], [0.08, 4.82, 21.536], [5.33, 4.787, 23.491], [7.081, 4.821, 21.536], [1.898, 8.882, 19.774], [0.081, 2.297, 21.727], [8.834, 10.032, 23.47], [1.829, 7.228, 23.536], [2.978, 1.001, 17.164], [3.581, 7.543, 21.72], [0.08, 7.542, 21.719], [8.831, 8.658, 22.002], [0.168, 3.749, 17.851], [8.944, 3.622, 19.859], [1.833, 3.411, 22.022], [8.832, 1.971, 23.544], [7.08, 7.542, 21.719], [7.083, 2.297, 21.728], [8.776, 8.776, 15.667], [7.131, 9.016, 17.746], [0.056, 5.07, 19.441], [5.334, 1.972, 23.544], [1.832, 10.034, 23.47], [0.124, 6.418, 17.612], [8.744, 8.866, 19.829], [3.576, 10.067, 21.517], [9.165, 9.442, 11.884], [5.283, 0.918, 19.051], [6.468, 8.385, 14.916], [3.477, 3.485, 17.953], [4.026, 8.946, 17.785], [5.174, 6.955, 16.884], [5.347, 2.364, 17.389], [10.474, 4.837, 15.916], [6.268, 2.754, 11.573], [7.46, 9.562, 12.212], [3.288, 5.755, 10.817], [2.701, 2.448, 12.766], [9.901, 6.512, 12.672], [-0.076, 8.922, 17.923], [7.159, 3.547, 17.971], [0.41, 8.544, 15.154], [5.319, 0.269, 15.914], [2.517, 9.63, 14.315], [6.341, 8.399, 13.053], [5.44, 4.936, 16.176], [8.981, 3.192, 15.84]]}, "notes_on_the_results": {"known_limit": "Where our DFT code holds a lanthanide's 4f shell in the core, it uses pslibrary's PAW files with an added f projector. That projector was set by agreement with VASP, so a repeat in VASP isn't wholly independent. "}, "run_times": ["melt and quench of 2 cells with the learned potential PET-MAD, 64 runs (165 atoms): 2,456 to 5,057 s each on 4 vCPUs (AMD EPYC, Intel Xeon).", "r²SCAN relaxation in our DFT code, 128 runs (165 atoms): 150 to 1,393 s each on 16 vCPUs (AMD EPYC, Intel Xeon).", "HSE06 single point in our DFT code, 3 runs (165 atoms): 461 to 1,679 s each on 16 vCPUs (AMD EPYC, Intel Xeon)."]}